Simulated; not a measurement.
{"material": "amorphous ZrO₂ on In₂AsP", "family": "amorphous insulators on silicon, germanium and other cubic channels", "design": {"channel": "In2AsP", "host": "Zr", "guest": null, "share": 0.4, "nitrogen": 0}, "what": "band alignment of amorphous ZrO₂ and In₂AsP(001), as the mean of 10 stacks", "method": "A stack is periodic, with two abrupt interfaces on In₂AsP(001), and has no native oxide, interlayer, hydrogen or fixed charge. Both of the channel's faces end in In. The insulator has just enough extra anions to take the electrons of the faces' cut bonds. The channel is an unstrained, ordered cell of eight atoms, and not a random alloy. The insulator was melted and quenched between the faces by the learned potential PET-MAD, with every mass set to 25 u, under restraints that keep the channel whole, its back bonds free of anions, the anions apart and the film unpolarised. Then r²SCAN relaxed it for up to about eight steps at one k-point, with the channel's inner planes held, and lined up the two sides by the potentials at their atoms. The insulator's edges are medians over 6 cells of the glass alone, which PET-MAD quenched and r²SCAN relaxed. They are from PBE0 with 1/ε∞ of exact exchange, in one snapshot of PET-MAD's zero-point and 300 K vibrations. The channel's edges are HSE06's at r²SCAN's lattice, with the valence edge raised as spin–orbit coupling raises r²SCAN's. The code is our DFT code, but for the channel's lattice and spin–orbit shift and the glass's ε∞, which are VASP's. The optical permittivity is from r²SCAN in VASP.", "check_against_measurements": {"summary": "This method failed its check, against internal photoemission from one group on 12 channels and photoemission from seven groups on silicon. Between channels, a change in the insulator's conduction edge over the channel's valence edge was 0.68 eV off (root mean square), where 0.5 was allowed and predicting no change gives 0.70. A change of insulator was 0.69 eV off for electrons, against 0.64, and 0.87 for holes, against 0.92. Without silica, both were about twice as far off as predicting no change. Against internal photoemission, the conduction edges of insulators other than silica lay 0.5 eV too low on silicon, on average, and 0.5 eV too high on germanium. Barriers for holes were 0.7 eV too high on average, and Al₂O₃'s and HfO₂'s on silicon 0.9 to 2.3 eV too high. Nine of the alloy channels weren't compared, SiGe among them. The channel's gap, which the barrier for electrons subtracts, is unchecked, as are the density, the permittivity and the bonds.", "properties": {}}, "caveats": ["The potential feels no long-range field, and it sets where the ions near the interface end up, and so the interface's dipole. Melting eight pairs again in r²SCAN moved their mean barriers by up to 0.7 eV, and the standard errors leave that out.", "A stack has a gap if r²SCAN gives it over 0.3 eV at its one k-point. The others are averaged in, and the mean is unsound if they are the majority.", "By our own rule, a cell is partly crystallised if its cations' strongest Bragg peak is over half a perfect crystal's. Glassy ones have 0.15 to 0.4 of it, and some lie between.", "The hybrid's gaps of these glasses can miss those of real films by about 2 eV either way. Silica's is 9.9 eV against a measured 8.9 (Afanas'ev and Stesmans, 2000)."], "percent_of_stacks_with_a_gap": 100.0, "channel_gap_ev": 0.743, "values": {"electron_barrier_ev": 2.43, "hole_barrier_ev": 2.275, "insulator_gap_ev": 5.448, "density_g_cm3": 5.262, "optical_permittivity": 4.525}, "standard_errors_of_sampling": {"electron_barrier_ev": 0.057, "hole_barrier_ev": 0.054, "insulator_gap_ev": 0.046, "density_g_cm3": 0.034, "optical_permittivity": 0.04}, "standard_deviation_between_stacks_ev": 0.148, "with_the_glass_edges_from": {"r2scan": {"electron_barrier_ev": 2.003, "hole_barrier_ev": 1.513}, "hse06": {"electron_barrier_ev": 2.364, "hole_barrier_ev": 2.225}, "dielectric_dependent_pbe0_at_rest": {"electron_barrier_ev": 2.642, "hole_barrier_ev": 2.455}}, "partly_crystallised_but_counted_with_the_rest": {"stacks": "0 of 10", "cells_of_the_glass": "0 of 6"}, "definitions": "The barrier for holes is the channel's valence edge less the insulator's, and that for electrons is the insulator's conduction edge less the channel's. By our own rule, the glass's valence edge passes over one filled level for every 20 anions, which in oxides usually puts it 0.2 to 0.7 eV under the highest, and with nitrogen can put it further. Its conduction edge passes over up to as many empty levels that are spread over fewer than ten atoms.", "run_times": ["r²SCAN and HSE06 on the channel's crystal in our DFT code (8 atoms): 118 s on 16 vCPUs (AMD EPYC).", "melt, quench and vibrations of the glass with PET-MAD, 6 runs (99 atoms): 888 to 1,535 s each on 4 vCPUs (AMD EPYC, Intel Xeon).", "r²SCAN relaxation of the glass in our DFT code, 6 runs (99 atoms): 70 to 394 s each on 16 vCPUs (AMD EPYC, Intel Xeon).", "levels of the glass in our DFT code, once with HSE06 and twice with dielectric-dependent PBE0, 6 runs (99 atoms): 195 to 486 s each on 16 vCPUs (AMD EPYC, Intel Xeon).", "melt and quench of the insulator on the channel with PET-MAD, 10 runs (244 atoms): 581 to 1,944 s each on 16 vCPUs (AMD EPYC, Intel Xeon).", "r²SCAN relaxation of the stack in our DFT code, 10 runs (244 atoms): 250 to 656 s each on 16 vCPUs (AMD EPYC, Intel Xeon)."]}